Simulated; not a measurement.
{"formula": "Sr2Np2N5", "space_group": "Ima2", "property": "refractive index and optical absorption", "method": {"name": "r²SCAN by independent particles, moved to HSE06's gap, without excitons, local fields, phonons or spin–orbit coupling", "program": "dft", "known_error": "We have no test on magnets, and in our tests on 54 other crystals with direct gaps over 1.2 eV, it missed the refractive index measured below the gap by 3% on average."}, "notes": ["In a magnet one shift for all transitions is crude, and those within an ion's own shell, which colour many such crystals, are missing. With Np, spin–orbit coupling could lower the edge by anything from almost nothing to about 1.2 eV, and no value from this spectrum is corrected for that. If p, d or f levels of Np form a band edge, spin–orbit coupling mixes them, which can brighten a weak or forbidden transition, though not one that parity forbids, and can shrink the spread between polarisations. r²SCAN misplaces the f levels of Np, so the transitions from or to them are unreliable.", "Spin–orbit coupling, which is left out, splits a partly filled f shell, and may change the gap and this spectrum markedly.", "The onsets share the error of HSE06's gap. We have no test on such magnets, and in our tests on four magnetic dioxides of actinides HSE06 missed the measured gap by 0.3 eV on average.", "The remaining notes are on the crystal's structure and ground state.", "A partly filled 5f shell has several states in r²SCAN, and a calculation can end in one that is up to 0.1 eV per atom above the lowest, with another gap and another ranking of the magnetic orders.", "The ground state's moments on neptunium are the spins alone, without the orbital moments that spin–orbit coupling brings. The real moments on neptunium, and their order, may be quite different, or they may vanish.", "r²SCAN puts the filled 5f levels of neptunium too high and the empty ones too low, so the real gap may be much wider than r²SCAN's.", "With spin–orbit coupling a gap in r²SCAN is usually too narrow, so it needn't be nearer the real one than the gap without.", "r²SCAN can choose the wrong magnetic order, or give one to a crystal that really has none."], "caution": "The crystal's structure or ground state is in some doubt; see the notes after the results.", "values": {"refractive_index_at_long_wavelengths": 2.96, "electronic_permittivity": 8.78, "refractive_index_at_589_nm": 3.7, "refractive_index_at_589_nm_by_polarisation": {"along a": 3.83, "along b": 3.75, "along c": 3.54}, "birefringence_at_long_wavelengths": 0.139, "birefringence_at_589_nm": 0.284, "abbe_number": null, "onset_of_direct_absorption_at_1_per_μm_eV": 1.82, "onset_above_band_gap_eV": 0.02, "onset_of_direct_absorption_at_10_per_μm_eV": 2.08, "direct_absorption_at_589_nm_per_μm": 11, "efficiency_of_an_ideal_solar_cell_0.5_μm_thick_by_direct_absorption_percent": 26.0}, "structure": {"cell": {"a": 17.277, "b": 5.894, "c": 5.866}, "sites": [["Sr", "8c", 0.1117, 0.0005, 0], ["Np", "4a", 0, 0, 0.495], ["Np", "4b", 0.25, 0.0375, 0.4809], ["N", "4b", 0.25, 0.1119, 0.1087], ["N", "8c", 0.0011, 0.249, 0.2441], ["N", "8c", 0.1339, 0.5043, 0.9909]], "relaxed_in": "r²SCAN", "starting_structure": "a calculated one from the Alexandria database"}, "ground_state": {"method": "r²SCAN", "program": "dft", "energy_above_hull_meV_per_atom": 0, "magnetic_order": "antiferromagnetic"}, "notes_on_the_results": {"notes": ["Every transition is moved up by 0.70 eV, which makes the least direct gap 1.80 eV, as in HSE06. That is also its band gap.", "The transition across r²SCAN's least direct gap is weak: its Kane energy 2|p|²/m is 0.02 eV, as a mean over polarisations (0.00 along a, 0.03 along b and 0.04 along c). Several states lie at each end, and the Kane energy is summed over those at one end. The first transition at that point whose mean Kane energy is 1 eV or more lies 0.26 eV higher.", "Some polarisation reaches 1 per μm at 1.81 eV, and at 1.91 eV all of them do, a spread of 0.10 eV. By axis, it is first reached at 1.91 eV along a, 1.81 eV along b and 1.81 eV along c.", "Up to 9 eV, the mean ε₂, smoothed by 0.1 eV, has peaks of 9.5 at 3.4 eV and 9.3 at 5.7 eV.", "Light of 589 nm lies above the direct gap, so the index there is the real part of a complex one, which we haven't tested and which can change fast with the wavelength. The mean index doesn't rise from 656 nm to 486, where it is 3.54 and 3.30, so it has no Abbe number.", "Sunlight (AM1.5G) offers 19.8 mA/cm² above the band gap of 1.80 eV, of which a film 500 nm thick on a mirror, with no reflection at its front, absorbs 18.9. With only the radiative loss of a perfect absorber with that gap, a film's efficiency would be 26.0%.", "The remaining notes are on the crystal's structure and ground state.", "The ground state's band edges weren't searched for again with spin–orbit coupling, so its gap with that may be too wide."]}, "run_times": {"this_property": ["HSE06 single point with band energies, 2 runs (36 atoms, 12 k-points, bands at 6 k-points, spin-polarised): 20 to 29 min each on 16 vCPUs (Intel Xeon).", "PBEsol+U single point, 2 runs (36 atoms, 9 k-points, spin-polarised): 1.8 to 2.6 min each on 4 vCPUs.", "PBEsol+U search for the lowest filling of the orbitals (36 atoms, 9 k-points, spin-polarised, light settings): 2.0 min on 4 vCPUs (Intel Xeon).", "r²SCAN single point with independent-particle optics, 2 runs (36 atoms, 80 k-points, spin-polarised): 6.4 min (1 k-point for the optics, 184 empty bands) and 68 min (257 empty bands, k·p interpolation between the k-points) on 16 vCPUs (Intel Xeon).", "Together these used 33 vCPU-hours."]}}